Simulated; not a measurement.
{"formula": "NbS2", "space_group": "P-6m2", "property": "altermagnetism and spin splitting", "method": {"name": "r²SCAN+rVV10", "program": "dft", "known_error": "Its classing of a given order agreed with a second analysis for all 137 antiferromagnets in our tests, so it is as sure as the calculated order and structure."}, "notes": ["These values belong to the calculated collinear order, which may well not be the real one, and another order would have others.", "In the calculated order, spins are parallel out to 3.34 Å, and opposed in all of the Nb–Nb pairs at 5.78 Å and in half at 6.68 Å. The real crystal's pattern can be another.", "The remaining notes are on the crystal's structure and ground state.", "r²SCAN+rVV10 can choose the wrong magnetic order, or give one to a crystal that really has none."], "caution": "The crystal's structure or ground state is in some doubt; see the notes after the results.", "values": {"is_altermagnet": false, "largest_spin_moment_within_a_sphere_μB": 0.43}, "structure": {"cell": {"a": 3.339, "c": 6.683}, "sites": [["Nb", "1a", 0, 0, 0], ["S", "2h", "1/3", "2/3", 0.2334]], "relaxed_in": "r²SCAN+rVV10", "starting_structure": "a calculated one from the Alexandria database"}, "ground_state": {"method": "r²SCAN+rVV10", "program": "dft", "energy_above_hull_meV_per_atom": 28, "magnetic_order": "antiferromagnetic", "kind_of_order_is_decided_in_this_method": false}, "notes_on_the_results": {"notes": ["It isn't an altermagnet, since a translation takes one spin's atoms to the other's, which makes the two spins' bands the same at every k-point. None of the orders that were searched is one.", "The remaining notes are on the crystal's structure and ground state.", "The crystal lies 28 meV per atom above another structure of this formula, one from the Materials Project in space group P6_3/mmc.", "The magnetic order is undecided, since the lowest states are too close to rank with confidence.", "In its magnetic order, a distortion shifts atoms by up to 0.01 Å, which is averaged out in the structure that is given.", "Calculated moments can open a gap as narrow as this crystal's in one that is really a metal, as r²SCAN's do in TaSe₂, though a real gap may also be wider."]}}